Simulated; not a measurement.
{"formula": "CuScS2", "space_group": "P3m1", "property": "point defect", "of": {"defect": "Nd on Cu's site"}, "method": {"name": "HSE06 supercell at one k-point, with the atoms held where r²SCAN left them after a search in PBEsol, and corrected for its size, with the 4f electrons of Nd held in the core, as many as Nd³⁺ has", "program": "VASP 6.6.1, with our DFT code for the band gap and the permittivities, and pydefect 0.10.1 for the correction", "known_error": "This sort of defect wasn't checked systematically, but donors' levels deeper than 0.1 eV were 0.3 eV from measured ones on average, and anion vacancies' 0.5 eV; any level at which the 4f shell of Nd gains or loses an electron is missing, and so is any charge that needs one."}, "notes": ["Charges from +2 to 0 were calculated, in a supercell of 48 atoms whose images lie 9.6 Å apart. There, at one mean-value k-point, away from Γ, VASP relaxed eleven defect structures with PBEsol, and then, with r²SCAN, the best at each charge that the defect held. A relaxation stops, often at its first step in the second functional, once it is predicted to gain under 4 meV more in the first or 8 meV in the second, and that gain is counted. One that runs out of steps may have up to 50 meV left. The size correction (after Kumagai and Oba) uses a static permittivity of 12 to 21 by axis.", "Only the nearest neighbours are listed, so longer bonds may be left out.", "The remaining notes are on the crystal's structure and ground state.", "r²SCAN puts Cu's and Ag's filled d levels too high, so such a compound's gap is typically 0.6 to 1.1 eV too narrow, and can close."], "caution": "Some of these results are doubtful; see the notes after them.", "structure": {"cell": {"a": 3.735, "c": 5.997}, "sites": [["Cu", "1a", 0, 0, 0], ["Sc", "1b", "1/3", "2/3", 0.3989], ["S", "1a", 0, 0, 0.6232], ["S", "1c", "2/3", "1/3", 0.1401]], "relaxed_in": "r²SCAN", "starting_structure": "a measured one from the Crystallography Open Database"}, "values": {"host_band_gap_eV": 1.89, "stable_charges": [2, 1, 0], "further_charges_may_be_stable": true, "transition_levels": [{"charges": "+2/+1", "above_valence_band_eV": 1.36, "below_conduction_band_eV": 0.53}, {"charges": "+1/0", "above_valence_band_eV": null, "below_conduction_band_eV": null}]}, "ground_state": {"method": "r²SCAN", "program": "our DFT code", "energy_above_hull_meV_per_atom": 0, "magnetic_order": "none"}, "notes_on_the_results": {"notes": ["VASP then ran HSE06 on three of the defect's structures and on the perfect cell, with the atoms held. Those are the states that were stable in r²SCAN or might become so, and the hybrid hasn't tested any other charge. The valence-band top is the perfect cell's highest level, moved by r²SCAN's step from its k-point to the true top, and the gap of 1.9 eV is HSE06's by our DFT code.", "A carrier that is widely spread in r²SCAN isn't shown to be localised in the hybrid. In so small a cell its exchange with itself and the size correction then make its level too deep, so that isn't settled.", "As the Fermi level rises through the gap, the defect's charge goes from +2 to +1, then 0. (+2/+1) lies 1.36 eV above the valence-band top and 0.53 eV below the conduction-band bottom. (+1/0) isn't settled, and came out 1.69 eV above the valence-band top and 0.20 eV below the conduction-band bottom. No negative state was found to be stable in the gap.", "Counting from the valence-band top, the study from r²SCAN's energies, in the same gap, has (+2/+1) shallow, about 0.14 eV from the conduction-band bottom by a hydrogen-like model; (+1/0) at 1.76 eV. Not all of that study's levels are settled.", "At a charge of +2, it has 5 S at 2.54 to 2.94 Å and 2 Cu at 2.91 to 2.94 Å, where Cu had 4 S at 2.26 to 2.31 Å (of which 1 S is now 3.82 Å away), and lies 1.6 Å off the site. At a charge of +1, with one unpaired electron and 60% of the atoms' spin on one Sc and one Nd, it has 6 S at 2.56 to 3.04 Å and 2 Cu at 2.85 Å, where Cu had 4 S at 2.26 to 2.31 Å (of which 1 S is now 4.03 Å away), and lies 1.7 Å off the site. At a charge of 0, it has 6 S at 2.59 to 2.94 Å, 2 Cu at 2.82 Å and 1 Sc at 3.12 Å, where Cu had 4 S at 2.26 to 2.31 Å (of which 1 S is now 4.09 Å away), and lies 1.8 Å off the site.", "At a charge of +1 a carrier has a wide orbital, which in so small a cell gains up to 0.15 eV too much by exchange with itself, so it may be bound that much less.", "The 4f electrons of Nd are held in the core, so any band edge, level or trapping that they would bring is left out. No run was made at a negative charge, since the search stops where PBEsol shows no level of the defect's own for more electrons, so such a state isn't ruled out."]}, "run_times": {"this_property": ["Our DFT code, r²SCAN single point (4 atoms, 144 k-points): 5 s on 4 vCPUs (AMD EPYC).", "Our DFT code, HSE06 single point with band energies (4 atoms, 243 k-points, bands at 2 k-points): 26 s on 16 vCPUs (AMD EPYC).", "Our DFT code, r²SCAN single point with band energies (4 atoms, 288 k-points, bands at 4 k-points): 6 s on 4 vCPUs (AMD EPYC).", "Our DFT code, r²SCAN DFPT Γ-point phonons, permittivity and Born charges with their ground state (4 atoms, 243 k-points, further k-points of its own for the field's response): 38 s on 4 vCPUs (AMD EPYC).", "pydefect, finite-size charge corrections, 8 runs: 2 to 4 s each on 4 vCPUs, summing to 18 s.", "Its runs, timed or not, include those on the perfect crystal, and the semilocal search for the defect's structures."]}}